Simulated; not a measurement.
{"formula": "TiMo2AlC2", "space_group": "P6_3/mmc", "property": "surface energy and work function", "of": {"face": "(1 0 -1 0)", "termination": "0.5 Al (out of TiAl), with Mo (out of MoC) at 0.86 Å, C (out of MoC) at 1.73 Å, TiAl0.5 (out of TiAl) at 2.59 Å and MoC at 3.45 Å beneath it as cut"}, "method": {"name": "r²SCAN on a slab", "program": "dft", "known_error": "In our r²SCAN tests, work functions were 0.2 eV too low on average and up to 0.7 (37 faces of 16 crystals), and five elements' mean surface energies within 21% of measurement; compounds' are untested."}, "notes": ["The surface stress is rough: in our test on one face of a metal, it went from 0.8 to 1.9 N/m with the mesh and the thickness.", "The cut isn't flat, but goes round some atoms.", "The cut breaks 14.3 Mo–Mo (2.99 Å), 14.3 Ti–Mo (3.04 Å), 7.1 Al–Al (2.99 Å), 7.1 Mo–Al (2.78 Å), 7.1 Mo–C (2.11 Å), 7.1 Ti–C (2.15 Å) and 7.1 Ti–Ti (2.99 Å) bonds per nm², for the two new faces together.", "The slab is bare and stoichiometric. A learned potential (PET-OMat) chose its cut and starting positions, from which r²SCAN relaxed it. A reconstruction may have been missed, and no other thickness was tried."], "values": {"surface_energy_J_per_m2": 2.01, "work_function_eV": 4.1, "tensile_surface_stress_averaged_over_directions_N_per_m": 1.3, "outer_atoms_move_out_from_slab_middle_A": {"Al": -0.15}}, "structure": {"cell": {"a": 2.988, "c": 18.74}, "sites": [["Ti", "2a", 0, 0, 0], ["Mo", "4f", "1/3", "2/3", 0.1336], ["Al", "2b", 0, 0, 0.25], ["C", "4f", "1/3", "2/3", 0.5684]], "relaxed_in": "r²SCAN", "starting_structure": "a calculated one from the Open Quantum Materials Database", "slab": {"atoms": 48, "thickness_A": 10.4, "surface_cell": {"a": 2.99, "b": 18.74, "gamma": 90.0}}}, "ground_state": {"method": "r²SCAN", "program": "dft", "energy_above_hull_meV_per_atom": 5, "magnetic_order": "none"}, "run_times": {"this_property": ["The learned potential PET-OMat, first guess at the structure, which DFT may not use (12 atoms): 9 s on 4 vCPUs (Intel Xeon).", "The learned potential PET-OMat, screening and relaxations of candidate slabs, 4 runs: from 30 s (at most 112 atoms, 1 face) to 3.1 min (at most 112 atoms, 13 faces) on 16 vCPUs, summing to 6.0 min.", "r²SCAN relaxation in a fixed cell, 3 runs (cell with vacuum, 5 steps): from 9 s (12 atoms, 169 k-points) to 76 s (48 atoms, 26 k-points) on 16 vCPUs (AMD EPYC), summing to 2.3 min.", "r²SCAN single point, 2 runs (48 atoms, 57 k-points, cell with vacuum): 49 to 82 s each on 16 vCPUs (AMD EPYC).", "r²SCAN single point (12 atoms, 361 k-points, cell with vacuum): 23 s on 4 vCPUs (AMD EPYC).", "r²SCAN single point, 3 runs (12 atoms): from 21 s (1,444 k-points) to 3.2 min (1,482 k-points) on 4 vCPUs (Intel Xeon), summing to 5.8 min.", "Together these used 3.2 vCPU-hours.", "These runs were for 3 cuts of its faces together."]}}